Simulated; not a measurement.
{"formula": "BaSr2Ag2Sn2", "space_group": "R-3m", "property": "band gap", "method": {"name": "HSE06, without phonons or spin–orbit coupling, but for the values that name the coupling", "program": "dft", "known_error": "In our tests HSE06 closed several narrow gaps, of up to 0.3 eV, and an optical one of 0.75 eV. A zero can also be false where the real crystal has a lower symmetry."}, "caution": "The crystal's structure or ground state is in some doubt; see the notes after the results.", "values": {"band_gap_eV": 0.0, "band_gap_with_spin_orbit_eV": 0.0}, "structure": {"cell": {"a": 5.058, "c": 30.967}, "sites": [["Ba", "3a", 0, 0, 0], ["Sr", "6c", 0, 0, 0.1268], ["Ag", "6c", 0, 0, 0.408], ["Sn", "6c", 0, 0, 0.254]], "relaxed_in": "r²SCAN", "starting_structure": "a calculated one from the Alexandria database"}, "ground_state": {"method": "r²SCAN", "program": "dft", "energy_above_hull_meV_per_atom": 45, "band_gap_eV": 0.0, "band_gap_with_spin_orbit_eV": 0.0, "magnetic_order": "none"}, "notes_on_the_results": {"notes": ["The valence and conduction bands overlap, by at least 0.07 eV.", "When HSE06 is made self-consistent with spin–orbit coupling, any gap is still under 0.05 eV.", "The remaining notes are on the crystal's structure and ground state.", "The ground state's bands, in r²SCAN, touch or overlap only slightly, and that functional can close a real gap."]}, "run_times": {"this_property": ["HSE06 single point with band energies (7 atoms, 81 k-points, bands at 3 k-points): 27 s on 16 vCPUs (AMD EPYC).", "HSE06+SOC single point with band energies (7 atoms, 81 k-points, bands at 2 k-points): 2.2 min on 32 vCPUs (AMD EPYC).", "Together these used 77 vCPU-minutes."]}}